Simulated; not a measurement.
{"compound": "MnSn(CO)5Cl3", "formula": "C5Cl3MnO5Sn", "g_per_mol": 420.0, "ligands_with_charges_guessed_from_their_bond_lengths": {"CO": "[C-]#[O+], bound by 1 C", "Cl": "[Cl-], bound by 1 Cl"}, "crystal": "The start is a measured structure (Onaka, 1975, doi:10.1246/bcsj.48.319; COD 1536324). As it's used here, it's in P2_1/c and is made of molecules, with 8 C5Cl3MnO5Sn in a primitive cell.", "method": "Plane-wave PAW DFT in VASP 6.6.1, at 520 eV, without spin–orbit coupling. rev-vdW-DF2 relaxed the crystal, with its cell and in its starting symmetry unless a mode at Γ proved clearly unstable, and the free molecule. r²SCAN-D4, r²SCAN+rVV10 and, in all but the dearest crystals, PBE0-D4 are single points on those structures. The compound is taken to stay this crystal and to evaporate whole: melting, other crystal forms, the loss of a ligand and decomposition weren't calculated, so a value doesn't show that it can be sublimed. Each molecule is in a cube that keeps it over 9 Å from its images, with a dipole correction. The crystal's k-mesh is 2×2×2 for its energies, in a primitive cell of 13.0×13.1×14.0 Å, and repeats over at least 10.5 Å for its relaxation. This crystal has no PBE0-D4, as it would probably have taken over 10 hours on the one machine of 32 CPUs that a run has. No larger or smaller molecule was tried in the vapour. Every method shares rev-vdW-DF2's harmonic vibrations. The crystal has no thermal expansion or disorder, which overstates the entropy of sublimation and the pressure. The gas is ideal, with one conformer and any mirror image. Above its melting point the real pressure is the liquid's, which is lower. The vibrations come from finite differences, of 0.007 Å in the gas and 0.007 Å in the crystal, in a cell of 120 atoms at one k-point, with Phonopy and no dipole–dipole correction. Imaginary modes count as real, and none as under 8 cm⁻¹. By our own approximation, each group that can turn has a weak further spring, so that its entropy tends to a free rotor's and doesn't grow without limit.", "known_errors": ["In a check against measurements, rev-vdW-DF2 met our marks for enthalpies and temperatures, but missed our mark for changes between like compounds. They're mostly halides, carbonyls, cyclopentadienyls and β-diketonates, with no amide or alkoxide. Some vibrations, single points and gases' shapes were redone after its first scores.", "On 69 measured crystals the enthalpy's mean error was 13% in rev-vdW-DF2, 13% in r²SCAN-D4, 19% in r²SCAN+rVV10 and 11% in PBE0-D4, with biases of +8%, +3%, +17% and +3%. Part of that is the measurements', as two of one compound differ by 13% on average, in the 39 that have several. In rev-vdW-DF2 the change between 92 like pairs was off by 14 kJ/mol (81% of its mean size), with the right sign in 40 of the 53 changes of 10 kJ/mol or more.", "On 29, the kelvins at which a measured pressure is reached were off by 8%, 12%, 8% and 12%, in that order of methods, and the pressures by a mean 1.0, 1.6, 1.0 and 1.7 powers of ten. For the 16 metal-organics, hypothetical packings included, log10 of the calculated pressure over the measured one averaged +1.2, +1.9, +0.1 and +2.4, and 9 M(acac)3's entropies of sublimation were 12 to 20% too high, which r²SCAN+rVV10's high enthalpies offset.", "Hypothetical packings were off by 24% in 25 enthalpies and 15% in 6 temperatures, in rev-vdW-DF2. The worst temperature, ZrBr4's, was off by -44%.", "A second DFT program, our DFT code, repeated 44 early crystals' static energies on the same structures. It differed by a mean 1.5% in r²SCAN+rVV10, but was always lower in rev-vdW-DF2: by 4 to 7% for compounds with carbon, and by up to 18% for halides.", "In small crystals, 680 eV (six tested) or finer grids (five) moved the static energies by 0.6% at most. Another 3 Å on the least vacuum and the mesh's least repeat (eleven) moved them by up to 0.3%, or 2% in SbI3. A larger cell for the vibrations moved six crystals' entropies by up to 1.6%, and their lowest optical modes by up to 7%, but in 39 whose first cell had forces of over 0.04 eV/Å it moved the entropy by up to 6%, and in 17 of those a low mode by 10 to 58%. ", "For a random 30 early molecules of over 35 atoms, a longer search of the gas's shapes, from another seed, gained at most 0.6 kJ/mol (0.3% of the static energy). "], "spin": {"net_unpaired_electrons": "0", "about": "No other spin of the crystal's own molecule was calculated."}, "sublimation": [{"change": "MnSn(CO)5Cl3, crystal → MnSn(CO)5Cl3, gas", "static_energy_kJ_per_mol": {"rev-vdW-DF2": 99.9, "r²SCAN-D4": 100.3, "r²SCAN+rVV10": 110.4, "range": "10.5 kJ/mol, 10% of their mean size"}, "enthalpy_at_298_K_kJ_per_mol": {"rev-vdW-DF2": 94.1, "r²SCAN-D4": 94.4, "r²SCAN+rVV10": 104.6, "range": "10.5 kJ/mol, 11% of their mean size"}, "entropy_at_298_K_and_1_bar_J_per_mol_K": 221, "zero_point_change_kJ_per_mol": -2.9}], "vapour_pressure_over_the_crystal": {"°C": [25, 75, 125], "log10_Pa": {"r²SCAN-D4": [0.0, 4.1], "r²SCAN+rVV10": [-1.8, 0.9, 2.8]}, "K_at_which_it_is_133_Pa_(1_Torr)": {"rev-vdW-DF2": 341, "r²SCAN-D4": 342, "r²SCAN+rVV10": 379, "range": "38 K, 11% of their mean size"}}, "parts_of_the_first_static_energy_kJ_per_mol": {"parting_the_rigid_molecules_in_rev-vdW-DF2": 103.4, "their_relaxing_in_the_gas_in_rev-vdW-DF2": -3.5, "the_D4_term_of_r²SCAN-D4": 54.0}, "in_rev-vdW-DF2": {"mean_bonds_Å": {"measured": {"Sn–Cl": 2.346, "Mn–C": 1.873, "Mn–Sn": 2.589}, "relaxed_crystal": {"Sn–Cl": 2.369, "Mn–C": 1.846, "Mn–Sn": 2.595}, "gas": {"Sn–Cl": 2.355, "Mn–C": 1.842, "Mn–Sn": 2.619}}, "crystal": {"density_g_per_cm3": 2.371, "short_contacts_between_molecules_Å": {"Cl···Cl": 3.43, "Cl···C": 3.4, "O···C": 3.25, "Sn···O": 3.71}, "lowest_optical_modes_at_Γ_cm-1": "20 25 26 27 27 28 30 31 32 33 35 35", "space_group": "P2_1/c", "hall_symbol": "-P 2ybc", "cell_Å_and_degrees": [13.956, 13.11, 12.975, 90.0, 97.459, 90.0], "fractional_sites": "Sn 0.9030 0.6299 0.3223; Sn 0.4063 0.6295 0.1522; Mn 0.8914 0.8179 0.3821; Mn 0.3931 0.8163 0.0857; Cl 0.8574 0.5027 0.4365; Cl 0.8070 0.5885 0.1637; Cl 0.0584 0.5744 0.2924; Cl 0.3012 0.5887 0.2764; Cl 0.5595 0.5782 0.2369; Cl 0.3688 0.4997 0.0275; O 0.7022 0.7545 0.4502; O 0.8846 0.0329 0.4545; O 0.7950 0.8595 0.1653; O 0.0807 0.8547 0.3016; O 0.9931 0.7461 0.5873; O 0.3864 0.0293 0.0055; O 0.1965 0.7594 0.9786; O 0.2986 0.8629 0.2759; O 0.5869 0.8502 0.2113; O 0.4822 0.7388 0.9025; C 0.7743 0.7804 0.4242; C 0.8853 0.9495 0.4260; C 0.8306 0.8450 0.2492; C 0.0086 0.8404 0.3332; C 0.9544 0.7742 0.5083; C 0.3872 0.9469 0.0370; C 0.2723 0.7816 0.0185; C 0.3350 0.8468 0.2029; C 0.5129 0.8375 0.1623; C 0.4490 0.7691 0.9735"}, "gas": {"MnSn(CO)5Cl3": {"search": "The learned potential OrbMol-v2 relaxed 32 shaken starts, with any groups turned, and no other isomer tried. DFT relaxed the shape that it has in the crystal's start, and the potential's lowest. They ended within 0.3 kJ/mol.", "ligand_atoms_at_bonding_distance": "Sn has 3 Cl; Mn has 5 C", "dipole_D": 4.86, "symmetry_within_0.3_Å": {"symmetry_number": 1}, "lowest_modes_cm-1": "2i 52 52 61 68 75 88 89 91 93 100 101", "structure_Å": "Sn 0.534 -0.561 -0.782; Mn -0.747 0.753 1.086; Cl 1.768 0.865 -2.195; Cl 2.119 -2.115 0.004; Cl -0.832 -1.795 -2.249; O 1.810 2.283 1.445; O -2.165 2.331 3.169; O 0.215 -1.293 3.059; O -3.141 -0.970 0.538; O -1.587 2.613 -1.114; C 0.830 1.692 1.297; C -1.614 1.715 2.361; C -0.145 -0.512 2.291; C -2.215 -0.313 0.735; C -1.256 1.894 -0.275"}}}, "doubts": ["Some of these results are doubtful; see the notes after them."], "notes_on_the_results": {"doubts": ["Free MnSn(CO)5Cl3 has 1 mode under 15 cm⁻¹ in size. Unless it's only a group's turning, such a mode swings too far in the harmonic model, and each may overstate the pressure two to four times."]}, "run_times": ["r²SCAN single point on a molecule, to choose its spin, in VASP (15 atoms): 74 s on 16 vCPUs (AMD EPYC).", "rev-vdW-DF2 relaxation of a crystal and its cell in VASP (120 atoms): 7,855 s on 16 vCPUs (Intel Xeon).", "rev-vdW-DF2 force constants of a crystal by finite differences in VASP, 5 runs (120 atoms): 8,547 to 12,297 s each on 16 vCPUs (AMD EPYC, Intel Xeon).", "phonons and free energies from the force constants, in Phonopy (120 atoms): 4 s on 4 vCPUs (Intel Xeon).", "single points on a crystal, up to r²SCAN+rVV10, in VASP (120 atoms): 2,583 s on 16 vCPUs (AMD EPYC).", "rev-vdW-DF2 single point on a molecule in its crystal's shape, in VASP, 2 runs (15 atoms): 119 to 127 s each on 16 vCPUs (AMD EPYC).", "a search of a molecule's shapes, with the learned potential OrbMol-v2 (15 atoms): 34 s on 8 vCPUs (AMD EPYC).", "rev-vdW-DF2 relaxation of a molecule in VASP, 2 runs (15 atoms): 1,080 to 1,193 s each on 16 vCPUs (Intel Xeon).", "rev-vdW-DF2 force constants of a molecule by finite differences in VASP, 2 runs (15 atoms): 935 to 1,396 s each on 16 vCPUs (AMD EPYC, Intel Xeon).", "single points on a molecule, up to r²SCAN+rVV10, in VASP (15 atoms): 249 s on 16 vCPUs (Intel Xeon).", "single points on a molecule, up to PBE0, in VASP (15 atoms): 191 s on 16 vCPUs (AMD EPYC)."]}